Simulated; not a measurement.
{"formula": "BaCa2Si3O9", "space_group": "P-1", "property": "point defect", "of": {"defect": "Ba on Ca's site", "site": ["Ca", "2i", 0.2749, 0.2208, 0.4891]}, "method": {"name": "HSE06 supercell at one k-point, with the atoms held where r²SCAN left them after a search in PBEsol, and corrected for its size", "program": "VASP 6.6.1, with our DFT code for the band gap and the permittivities, and pydefect 0.10.1 for the correction"}, "notes": ["An electron that might trap itself beside it wasn't sought.", "The remaining notes are on the crystal's structure and ground state.", "The gap in r²SCAN is typically 20 to 30% too narrow, by our tests."], "caution": "Some of these results are doubtful; see the notes after them.", "values": {"stable_charges": null, "transition_levels": null}, "structure": {"cell": {"a": 6.693, "b": 6.759, "c": 9.622, "alpha": 88.28, "beta": 69.79, "gamma": 77.73}, "sites": [["Ba", "2i", 0.1691, 0.4515, 0.1514], ["Ca", "2i", 0.2261, 0.9379, 0.8277], ["Ca", "2i", 0.2749, 0.2208, 0.4891], ["Si", "2i", 0.2306, 0.7351, 0.4809], ["Si", "2i", 0.2917, 0.9413, 0.1951], ["Si", "2i", 0.3766, 0.4036, 0.7764], ["O", "2i", 0.0385, 0.6407, 0.5866], ["O", "2i", 0.138, 0.8618, 0.3548], ["O", "2i", 0.1534, 0.0087, 0.0892], ["O", "2i", 0.2275, 0.601, 0.8755], ["O", "2i", 0.2337, 0.2669, 0.7366], ["O", "2i", 0.337, 0.8729, 0.5557], ["O", "2i", 0.4001, 0.1134, 0.2328], ["O", "2i", 0.4252, 0.5454, 0.3722], ["O", "2i", 0.4826, 0.7298, 0.1242]], "relaxed_in": "r²SCAN", "starting_structure": "a measured one from the Crystallography Open Database"}, "ground_state": {"method": "r²SCAN", "program": "our DFT code", "energy_above_hull_meV_per_atom": 0, "magnetic_order": "none"}, "notes_on_the_results": {"notes": ["Charges from +2 to −2 were calculated, in a supercell of 90 atoms whose images lie 10.5 Å apart. There, at one mean-value k-point, away from Γ, VASP relaxed 16 defect structures with PBEsol, and then, with r²SCAN, the best at each charge that the defect held. A relaxation stops, often at its first step in the second functional, once it is predicted to gain under 4 meV more in the first or 8 meV in the second, and that gain is counted. One that runs out of steps may have up to 50 meV left. The size correction (after Kumagai and Oba) uses a static permittivity of 8.8 to 12.1 by axis. Of two sites it is on the one that is lowest at a charge of 0, by 0.44 eV in PBEsol. Its other charges were started only there, and on another site its levels may differ.", "VASP then ran HSE06 on two of the defect's structures and on the perfect cell, with the atoms held. Those are the states that were stable in r²SCAN or might become so, and the hybrid hasn't tested any other charge. The valence-band top is the perfect cell's highest level, moved by r²SCAN's step from its k-point to the true top, and the gap of 6.5 eV is HSE06's by our DFT code.", "Its levels in HSE06 aren't settled, since the study in r²SCAN, with self-interaction taken out, traps a hole on it, and the hybrid binds it less than that study does, and by under 0.6 eV if at all, on a structure from that study.", "Counting from the valence-band top, the study from r²SCAN's energies, in the same gap, has (+1/0) at 1.27 eV. That study's energy at a charge of +1 isn't plain r²SCAN's, whose self-interaction tends to spread a carrier. The trapped hole's energy is taken from its orbital, as calculated in the same structure without that carrier. Not all of that study's levels are settled.", "These further numbers aren't settled. By HSE06's own states, at +1 and 0, (+1/0) lies 0.54 eV above the valence-band top."], "on_the_method": {"known_error": "This sort of defect wasn't checked systematically, but donors' levels deeper than 0.1 eV were 0.3 eV from measured ones on average, and anion vacancies' 0.5 eV."}}, "run_times": {"this_property": ["Our DFT code, r²SCAN single point (30 atoms, 24 k-points): 13 s on 4 vCPUs (AMD EPYC).", "Our DFT code, HSE06 single point with band energies (30 atoms, 18 k-points, bands at 3 k-points): 3.0 min on 16 vCPUs (AMD EPYC).", "Our DFT code, r²SCAN single point with band energies (30 atoms, 60 k-points, bands at 4 k-points): 13 s on 16 vCPUs (AMD EPYC).", "Our DFT code, r²SCAN DFPT Γ-point phonons, permittivity and Born charges with their ground state (30 atoms, 24 k-points, further k-points of its own for the field's response): 80 s on 16 vCPUs (AMD EPYC).", "pydefect, finite-size charge corrections, 19 runs: 2 to 4 s each on 4 vCPUs, summing to 52 s.", "Its runs, timed or not, include those on the perfect crystal, and the semilocal search for the defect's structures."]}}